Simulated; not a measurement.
{"pair": "C–Mn", "atomic_numbers": [6, 25], "series": ["Short-range repulsion between C and another atom", "Short-range repulsion between Mn and another atom"], "about": "The energy of two neutral atoms as they're pushed together, over that of the separate atoms in the same method. It sets how an ion scatters and slows in plasma etching, sputtering and implantation. Each value is that of the lowest electronic state found with the nuclei at rest. A real collision can be too fast to stay in that state, and can eject electrons, and in a solid the neighbours change the last few eV.", "method": "All-electron calculations in PySCF, spin-unrestricted, with scalar relativity (spin-free X2C), Gaussian nuclei, density fitting and no spin–orbit coupling. The basis is Dyall's uncontracted all-electron triple-zeta one, to which we added even-tempered diffuse functions, and d and f functions in its gaps. It has no counterpoise correction. Of the functionals, r²SCAN is the main one, and only ωB97M-V has a term for dispersion.", "search": "At each distance r²SCAN searched the spins and the numbers of filled σ, π, δ and φ orbitals, in the like double-zeta basis, with real orbitals and the symmetry C2v. It moved one electron at a time, tried the neighbouring distances' configurations and orbitals, and tried opposite spins on the two atoms. The other methods ranked up to twelve of its configurations within 2 eV of its lowest, in that basis. Its own lowest few and each of theirs were then run in the triple-zeta basis, where each method gives its lowest. They all start from r²SCAN's orbitals, so they can miss a state that it puts higher or lacks, as where Hartree–Fock would part the two spins further, or slide into another of the same symmetry. No solution's stability was tested, so one may be a saddle point, and too high. For each free atom, up to eight within 2 eV were run in every method. A d-block atom was also run from every high-spin filling of its s and d orbitals, and of their hybrids. Under about 100 eV, Hartree–Fock then made a like search of its own for the pair, and gives the lower of its two results. MP2 and CCSD(T) weren't run on that search's states.", "correlated_methods": "CCSD(T) is unrestricted MP2 in the triple-zeta basis, plus the difference between CCSD(T) and MP2 in the double-zeta one, without its highest empty orbitals. For the pair it's the lowest over the configurations that are lowest in r²SCAN, ωB97M-V or MP2. A run with an amplitude over 0.6 has broken down, and isn't counted, for the pair or for an atom. CCSD(T) also needs the same Hartree–Fock determinant in both bases. So under 100 eV it isn't given where a jump in the difference between their MP2 correlation energies suggests otherwise, as at about 0.2% of points. MP2 and CCSD(T) correlate all 31 electrons.", "formulas": "ZBL, Kr–C and Molière aren't calculations of this pair. They're the general screened Coulomb formulas that simulators of sputtering and implantation use, with the last two on Firsov's screening length, as in SDTrimSP's manual (Mutzke et al., report IPP 2019-02).", "numerical_checks": "A sample of 89 pairs was searched again, about twice as widely. Atoms with open d shells are the hardest to search, and there is one such atom in 39 of those pairs, and two in 14. Of the sample's 1845 distances, the second search was over 0.05 eV lower at 5 (at worst by 0.08 eV, for Mg–La at 2.2 Å, or 4% of its energy of 2.11 eV), and the first at 4 (at worst by 0.12 eV, for Br–Zr at 2 Å, or 7.1% of its energy of -1.67 eV). At 24 test geometries of 12 pairs, a much finer grid, exact integrals on the same density, and dropping fewer nearly dependent functions each moved r²SCAN's repulsion by at most 0.004 eV, and at most 0.7%.", "lab_check": "This sort of pair hasn't been checked against measurements, which we have only for pairs of noble gases. Pairs of noble gases missed our check against 26 curves of 14 pairs, which were fitted to the scattering of fast beams between 1954 and 1974, and mostly come from one review (Leonas, Sov. Phys. Usp. 15, 266 (1973)). At the middles of those curves, from 0.4 to 78 eV, r²SCAN's closest approach is off by a mean 5.4% (the mark was 5%, the signed mean is +3.7% and the worst 13%), CCSD(T)'s by 5.4% and the ZBL formula's by 9.7%. In its changes between pairs, of a mean 0.61 Å, r²SCAN is off by 21% (the mark was a third), with the right sign in 219 of the 222 over 0.1 Å.", "doubts": ["Some of these results are doubtful; see the notes after them."], "free_atoms_in_r²SCAN": {"C": {"spin": 2, "highest_filled_level_eV": -6.57}, "Mn": {"spin": 5, "highest_filled_level_eV": -4.55}}, "energies_eV": [{"distance_Å": 0.1, "r²SCAN": 10764.3, "LDA": 10756.0, "PBE0": 10763.7, "ωB97M-V": 10766.1, "Hartree–Fock": 10773.2, "MP2": 10763.8, "CCSD(T)": 10766.1, "ZBL": 10625.4, "Kr–C": 10902.0, "Molière": 10410.0}, {"distance_Å": 0.125, "r²SCAN": 7519.2, "LDA": 7510.3, "PBE0": 7518.7, "ωB97M-V": 7521.1, "Hartree–Fock": 7528.6, "MP2": 7519.6, "CCSD(T)": 7521.7, "ZBL": 7389.2, "Kr–C": 7591.5, "Molière": 7262.8}, {"distance_Å": 0.15, "r²SCAN": 5497.7, "LDA": 5488.8, "PBE0": 5497.3, "ωB97M-V": 5499.6, "Hartree–Fock": 5507.0, "MP2": 5498.6, "CCSD(T)": 5500.5, "ZBL": 5393.5, "Kr–C": 5556.9, "Molière": 5324.1}, {"distance_Å": 0.2, "r²SCAN": 3169.8, "LDA": 3162.1, "PBE0": 3169.4, "ωB97M-V": 3171.2, "Hartree–Fock": 3177.1, "MP2": 3170.0, "CCSD(T)": 3171.6, "ZBL": 3155.3, "Kr–C": 3285.1, "Molière": 3161.0}, {"distance_Å": 0.25, "r²SCAN": 1957.0, "LDA": 1950.4, "PBE0": 1956.8, "ωB97M-V": 1958.2, "Hartree–Fock": 1963.2, "MP2": 1956.6, "CCSD(T)": 1958.2, "ZBL": 2001.8, "Kr–C": 2115.3, "Molière": 2055.2}, {"distance_Å": 0.3, "r²SCAN": 1281.2, "LDA": 1275.1, "PBE0": 1281.1, "ωB97M-V": 1282.3, "Hartree–Fock": 1287.0, "MP2": 1280.5, "CCSD(T)": 1282.2, "ZBL": 1340.3, "Kr–C": 1439.7, "Molière": 1422.3}, {"distance_Å": 0.35, "r²SCAN": 883.1, "LDA": 877.3, "PBE0": 883.0, "ωB97M-V": 884.3, "Hartree–Fock": 888.8, "MP2": 882.5, "CCSD(T)": 884.2, "ZBL": 933.6, "Kr–C": 1018.8, "Molière": 1029.8}, {"distance_Å": 0.4, "r²SCAN": 633.5, "LDA": 628.0, "PBE0": 633.4, "ωB97M-V": 634.7, "Hartree–Fock": 639.5, "MP2": 633.1, "CCSD(T)": 634.8, "ZBL": 670.7, "Kr–C": 742.1, "Molière": 771.1}, {"distance_Å": 0.45, "r²SCAN": 464.2, "LDA": 459.0, "PBE0": 464.2, "ωB97M-V": 465.4, "Hartree–Fock": 470.7, "MP2": 464.0, "CCSD(T)": 465.8, "ZBL": 493.9, "Kr–C": 553.0, "Molière": 592.2}, {"distance_Å": 0.5, "r²SCAN": 340.9, "LDA": 336.1, "PBE0": 340.9, "ωB97M-V": 342.0, "Hartree–Fock": 347.7, "MP2": 340.9, "CCSD(T)": 342.6, "ZBL": 371.3, "Kr–C": 419.8, "Molière": 463.8}, {"distance_Å": 0.6, "r²SCAN": 182.5, "LDA": 178.0, "PBE0": 182.5, "ωB97M-V": 183.3, "Hartree–Fock": 189.3, "MP2": 182.2, "CCSD(T)": 184.0, "ZBL": 220.5, "Kr–C": 252.9, "Molière": 296.6}, {"distance_Å": 0.7, "r²SCAN": 98.5, "LDA": 94.73, "PBE0": 98.8, "ωB97M-V": 99.49, "Hartree–Fock": 104.4, "MP2": 97.98, "CCSD(T)": 100.3, "ZBL": 137.7, "Kr–C": 159.7, "Molière": 197.2}, {"distance_Å": 0.8, "r²SCAN": 52.83, "LDA": 49.59, "PBE0": 53.11, "ωB97M-V": 53.35, "Hartree–Fock": 58.59, "MP2": 52.0, "CCSD(T)": 54.31, "ZBL": 89.4, "Kr–C": 104.5, "Molière": 134.5}, {"distance_Å": 0.9, "r²SCAN": 27.94, "LDA": 25.14, "PBE0": 27.98, "ωB97M-V": 28.4, "Hartree–Fock": 33.52, "MP2": 27.17, "CCSD(T)": 29.15, "ZBL": 59.76, "Kr–C": 70.47, "Molière": 93.44}, {"distance_Å": 1.0, "r²SCAN": 13.97, "LDA": 11.41, "PBE0": 14.12, "ωB97M-V": 14.5, "Hartree–Fock": 19.97, "MP2": 13.57, "CCSD(T)": 15.21, "ZBL": 40.89, "Kr–C": 48.63, "Molière": 65.8}, {"distance_Å": 1.1, "r²SCAN": 5.942, "LDA": 3.497, "PBE0": 6.239, "ωB97M-V": 6.617, "Hartree–Fock": 12.45, "MP2": 5.711, "CCSD(T)": 7.23, "ZBL": 28.52, "Kr–C": 34.2, "Molière": 46.83}, {"distance_Å": 1.2, "r²SCAN": 1.237, "LDA": -1.12, "PBE0": 1.692, "ωB97M-V": 2.096, "Hartree–Fock": 8.138, "MP2": 1.613, "CCSD(T)": 2.568, "ZBL": 20.22, "Kr–C": 24.43, "Molière": 33.62}, {"distance_Å": 1.3, "r²SCAN": -1.462, "LDA": -3.736, "PBE0": -0.853, "ωB97M-V": -0.396, "Hartree–Fock": 5.447, "MP2": -1.25, "CCSD(T)": -0.114, "ZBL": 14.55, "Kr–C": 17.67, "Molière": 24.3}, {"distance_Å": 1.4, "r²SCAN": -2.896, "LDA": -5.071, "PBE0": -2.163, "ωB97M-V": -1.628, "Hartree–Fock": 3.314, "MP2": -3.023, "CCSD(T)": -1.531, "ZBL": 10.6, "Kr–C": 12.91, "Molière": 17.68}], "closest_approach": {"about": "The turning point of a head-on collision with that energy in the centre-of-mass frame, by interpolating each method's energies.", "values": [{"energy_eV": 1, "distance_Å": {"r²SCAN": 1.207, "LDA": 1.147, "PBE0": 1.222, "ωB97M-V": 1.236, "MP2": 1.218, "CCSD(T)": 1.251, "ZBL": 2.28, "Kr–C": 2.295, "Molière": 2.362}, "formulas'_errors_in_%_of_r²SCAN's_distance": {"ZBL": 88.9, "Kr–C": 90.2, "Molière": 95.7}, "of_the_methods_but_Hartree–Fock": {"spread_in_%_of_r²SCAN's_distance": 8.6, "against_ZBL": "all stop the atoms closer together"}}, {"energy_eV": 3, "distance_Å": {"r²SCAN": 1.156, "LDA": 1.109, "PBE0": 1.165, "ωB97M-V": 1.175, "MP2": 1.161, "CCSD(T)": 1.188, "ZBL": 1.839, "Kr–C": 1.897, "Molière": 1.983}, "formulas'_errors_in_%_of_r²SCAN's_distance": {"ZBL": 59.1, "Kr–C": 64.1, "Molière": 71.6}, "of_the_methods_but_Hartree–Fock": {"spread_in_%_of_r²SCAN's_distance": 6.9, "against_ZBL": "all stop the atoms closer together"}}, {"energy_eV": 10, "distance_Å": {"r²SCAN": 1.043, "LDA": 1.014, "PBE0": 1.045, "ωB97M-V": 1.05, "Hartree–Fock": 1.151, "MP2": 1.038, "CCSD(T)": 1.059, "ZBL": 1.419, "Kr–C": 1.483, "Molière": 1.583}, "formulas'_errors_in_%_of_r²SCAN's_distance": {"ZBL": 36.1, "Kr–C": 42.3, "Molière": 51.8}, "of_the_methods_but_Hartree–Fock": {"spread_in_%_of_r²SCAN's_distance": 4.3, "against_ZBL": "all stop the atoms closer together"}}, {"energy_eV": 30, "distance_Å": {"r²SCAN": 0.889, "LDA": 0.875, "PBE0": 0.889, "ωB97M-V": 0.891, "Hartree–Fock": 0.921, "MP2": 0.885, "CCSD(T)": 0.895, "ZBL": 1.086, "Kr–C": 1.138, "Molière": 1.235}, "formulas'_errors_in_%_of_r²SCAN's_distance": {"ZBL": 22.1, "Kr–C": 28.1, "Molière": 38.9}, "of_the_methods_but_Hartree–Fock": {"spread_in_%_of_r²SCAN's_distance": 2.3, "against_ZBL": "all stop the atoms closer together"}}, {"energy_eV": 100, "distance_Å": {"r²SCAN": 0.698, "LDA": 0.691, "PBE0": 0.698, "ωB97M-V": 0.699, "Hartree–Fock": 0.707, "MP2": 0.697, "CCSD(T)": 0.7, "ZBL": 0.773, "Kr–C": 0.811, "Molière": 0.881}, "formulas'_errors_in_%_of_r²SCAN's_distance": {"ZBL": 10.9, "Kr–C": 16.3, "Molière": 26.3}, "of_the_methods_but_Hartree–Fock": {"spread_in_%_of_r²SCAN's_distance": 1.3, "against_ZBL": "all stop the atoms closer together"}}, {"energy_eV": 300, "distance_Å": {"r²SCAN": 0.52, "LDA": 0.518, "PBE0": 0.52, "ωB97M-V": 0.521, "Hartree–Fock": 0.524, "MP2": 0.52, "CCSD(T)": 0.521, "ZBL": 0.54, "Kr–C": 0.565, "Molière": 0.597}, "formulas'_errors_in_%_of_r²SCAN's_distance": {"ZBL": 3.7, "Kr–C": 8.6, "Molière": 14.8}, "of_the_methods_but_Hartree–Fock": {"spread_in_%_of_r²SCAN's_distance": 0.7, "against_ZBL": "all stop the atoms closer together"}}, {"energy_eV": 1000, "distance_Å": {"r²SCAN": 0.3326, "LDA": 0.3318, "PBE0": 0.3326, "ωB97M-V": 0.3328, "Hartree–Fock": 0.3334, "MP2": 0.3325, "CCSD(T)": 0.3328, "ZBL": 0.3401, "Kr–C": 0.3528, "Molière": 0.3548}, "formulas'_errors_in_%_of_r²SCAN's_distance": {"ZBL": 2.3, "Kr–C": 6.1, "Molière": 6.7}, "of_the_methods_but_Hartree–Fock": {"spread_in_%_of_r²SCAN's_distance": 0.3, "against_ZBL": "all stop the atoms closer together"}}, {"energy_eV": 3000, "distance_Å": {"r²SCAN": 0.2054, "LDA": 0.2052, "PBE0": 0.2054, "ωB97M-V": 0.2055, "Hartree–Fock": 0.2057, "MP2": 0.2054, "CCSD(T)": 0.2055, "ZBL": 0.2052, "Kr–C": 0.2097, "Molière": 0.2056}, "formulas'_errors_in_%_of_r²SCAN's_distance": {"ZBL": -0.1, "Kr–C": 2.1, "Molière": 0.1}, "of_the_methods_but_Hartree–Fock": {"spread_in_%_of_r²SCAN's_distance": 0.1, "against_ZBL": "they disagree on the sign"}}]}, "momentum_transfer_cross_section": {"about": "The classical scattering integral of 1 − cos θ over the impact area, at that energy in the centre-of-mass frame, by our own quadrature. A calculated curve counts only where it's positive, so the pair's attraction is left out. The nuclear stopping is the energy that the moving atom loses to one at rest, integrated over the impact area, and so is that area times half its loss in a head-on collision. It's for the elements' mean masses, and leaves out electronic stopping.", "values": [{"energy_eV": 100, "area_Å²": {"r²SCAN": 1.81, "LDA": 1.78, "PBE0": 1.81, "ωB97M-V": 1.81, "MP2": 1.8, "CCSD(T)": 1.82, "ZBL": 2.35, "Kr–C": 2.59, "Molière": 3.07}, "formulas'_errors_in_%_of_r²SCAN's_area": {"ZBL": 29.7, "Kr–C": 42.8, "Molière": 69.5}, "nuclear_stopping": {"C on Mn": {"energy_in_the_laboratory_eV": 122, "eV_Å²": {"r²SCAN": 64.9, "ZBL": 84.2}}, "Mn on C": {"energy_in_the_laboratory_eV": 557, "eV_Å²": {"r²SCAN": 297.0, "ZBL": 385.0}}}}, {"energy_eV": 300, "area_Å²": {"r²SCAN": 1.06, "LDA": 1.05, "PBE0": 1.06, "ωB97M-V": 1.07, "MP2": 1.06, "CCSD(T)": 1.07, "ZBL": 1.19, "Kr–C": 1.31, "Molière": 1.52}, "formulas'_errors_in_%_of_r²SCAN's_area": {"ZBL": 12.3, "Kr–C": 23.5, "Molière": 42.6}, "nuclear_stopping": {"C on Mn": {"energy_in_the_laboratory_eV": 366, "eV_Å²": {"r²SCAN": 115.0, "ZBL": 129.0}}, "Mn on C": {"energy_in_the_laboratory_eV": 1672, "eV_Å²": {"r²SCAN": 524.0, "ZBL": 588.0}}}}, {"energy_eV": 1000, "area_Å²": {"r²SCAN": 0.486, "LDA": 0.483, "PBE0": 0.486, "ωB97M-V": 0.486, "MP2": 0.486, "CCSD(T)": 0.486, "ZBL": 0.506, "Kr–C": 0.55, "Molière": 0.584}, "formulas'_errors_in_%_of_r²SCAN's_area": {"ZBL": 4.1, "Kr–C": 13.3, "Molière": 20.3}, "nuclear_stopping": {"C on Mn": {"energy_in_the_laboratory_eV": 1219, "eV_Å²": {"r²SCAN": 174.0, "ZBL": 182.0}}, "Mn on C": {"energy_in_the_laboratory_eV": 5574, "eV_Å²": {"r²SCAN": 797.0, "ZBL": 830.0}}}}, {"energy_eV": 3000, "area_Å²": {"r²SCAN": 0.197, "LDA": 0.197, "PBE0": 0.197, "ωB97M-V": 0.197, "MP2": 0.197, "CCSD(T)": 0.197, "ZBL": 0.201, "Kr–C": 0.214, "Molière": 0.211}, "formulas'_errors_in_%_of_r²SCAN's_area": {"ZBL": 1.9, "Kr–C": 8.2, "Molière": 7.0}, "nuclear_stopping": {"C on Mn": {"energy_in_the_laboratory_eV": 3656, "eV_Å²": {"r²SCAN": 212.0, "ZBL": 217.0}}, "Mn on C": {"energy_in_the_laboratory_eV": 16722, "eV_Å²": {"r²SCAN": 972.0, "ZBL": 990.0}}}}]}, "electronic_states": {"about": "In r²SCAN. The screening is the energy as a share of the bare nuclei's repulsion. The spin is the excess of electrons with one spin over those with the other, or 2S. Where S² is well over S(S + 1), the determinant mixes several spin states, and its spin needn't be the true ground state's. Other methods' spins are given where their lowest configuration's differs. A dipole is positive if the second atom's end is. The next configuration's energy is over the lowest's, and is given only where one that was run lies within 1 eV. It has to differ in its numbers of σ, π, δ or φ electrons, or of doubly filled orbitals.", "values": [{"distance_Å": 0.1, "screening": 0.498, "electrons": "15 σ, 12 π, 4 δ", "spin": 1, "S²": 0.75, "highest_filled_level_eV": -3.55, "dipole_D": -1.01, "starts_tried": 5}, {"distance_Å": 0.125, "screening": 0.435, "electrons": "15 σ, 12 π, 4 δ", "spin": 1, "S²": 0.75, "highest_filled_level_eV": -3.34, "dipole_D": -1.29, "next_configuration_eV": 0.95, "starts_tried": 6}, {"distance_Å": 0.15, "screening": 0.382, "electrons": "15 σ, 12 π, 4 δ", "spin": 1, "S²": 0.75, "highest_filled_level_eV": -3.2, "dipole_D": -1.41, "next_configuration_eV": 0.84, "starts_tried": 6}, {"distance_Å": 0.2, "screening": 0.294, "electrons": "15 σ, 12 π, 4 δ", "spin": 1, "S²": 0.75, "highest_filled_level_eV": -3.05, "dipole_D": -1.47, "next_configuration_eV": 0.75, "starts_tried": 6}, {"distance_Å": 0.25, "screening": 0.227, "electrons": "15 σ, 12 π, 4 δ", "spin": 1, "S²": 0.75, "highest_filled_level_eV": -2.96, "dipole_D": -1.57, "next_configuration_eV": 0.84, "starts_tried": 6}, {"distance_Å": 0.3, "screening": 0.178, "electrons": "15 σ, 12 π, 4 δ", "spin": 1, "S²": 0.75, "highest_filled_level_eV": -2.92, "dipole_D": -1.86, "next_configuration_eV": 0.95, "starts_tried": 6}, {"distance_Å": 0.35, "screening": 0.143, "electrons": "15 σ, 12 π, 4 δ", "spin": 1, "S²": 0.75, "highest_filled_level_eV": -2.89, "dipole_D": -2.25, "next_configuration_eV": 0.98, "starts_tried": 6}, {"distance_Å": 0.4, "screening": 0.117, "electrons": "15 σ, 12 π, 4 δ", "spin": 1, "S²": 0.75, "highest_filled_level_eV": -2.88, "dipole_D": -2.67, "next_configuration_eV": 0.98, "starts_tried": 6}, {"distance_Å": 0.45, "screening": 0.0967, "electrons": "15 σ, 12 π, 4 δ", "spin": 1, "S²": 0.75, "highest_filled_level_eV": -2.88, "dipole_D": -3.1, "next_configuration_eV": 0.99, "starts_tried": 6}, {"distance_Å": 0.5, "screening": 0.0789, "electrons": "15 σ, 12 π, 4 δ", "spin": 1, "S²": 0.75, "highest_filled_level_eV": -2.91, "dipole_D": -3.46, "starts_tried": 12}, {"distance_Å": 0.6, "screening": 0.0507, "electrons": "15 σ, 12 π, 4 δ", "spin": 1, "S²": 0.75, "highest_filled_level_eV": -3.02, "dipole_D": -3.71, "starts_tried": 16}, {"distance_Å": 0.7, "screening": 0.0319, "electrons": "16 σ, 12 π, 3 δ", "spin": 3, "S²": 3.75, "highest_filled_level_eV": -3.28, "dipole_D": -2.24, "spin_in_other_methods": {"LDA": 1, "ωB97M-V": 1, "MP2": 1}, "next_configuration_eV": 0.41, "starts_tried": 20}, {"distance_Å": 0.8, "screening": 0.0196, "electrons": "16 σ, 12 π, 3 δ", "spin": 1, "S²": 0.89, "highest_filled_level_eV": -2.36, "dipole_D": 0.57, "spin_in_other_methods": {"Hartree–Fock": 3}, "next_configuration_eV": 0.44, "starts_tried": 17}, {"distance_Å": 0.9, "screening": 0.0116, "electrons": "17 σ, 12 π, 2 δ", "spin": 3, "S²": 3.76, "highest_filled_level_eV": -3.61, "dipole_D": -1.23, "spin_in_other_methods": {"LDA": 1, "MP2": 1}, "next_configuration_eV": 0.2, "starts_tried": 20}, {"distance_Å": 1.0, "screening": 0.00647, "electrons": "17 σ, 12 π, 2 δ", "spin": 3, "S²": 3.76, "highest_filled_level_eV": -3.87, "dipole_D": -0.58, "spin_in_other_methods": {"MP2": 1}, "next_configuration_eV": 0.6, "starts_tried": 17}, {"distance_Å": 1.1, "screening": 0.00303, "electrons": "17 σ, 12 π, 2 δ", "spin": 3, "S²": 3.77, "highest_filled_level_eV": -4.16, "dipole_D": 0.15, "next_configuration_eV": 0.9, "starts_tried": 17}, {"distance_Å": 1.2, "screening": 0.000687, "electrons": "17 σ, 12 π, 2 δ", "spin": 3, "S²": 3.79, "highest_filled_level_eV": -4.44, "dipole_D": 0.87, "starts_tried": 37}, {"distance_Å": 1.3, "screening": -0.00088, "electrons": "17 σ, 12 π, 2 δ", "spin": 3, "S²": 3.83, "highest_filled_level_eV": -4.69, "dipole_D": 1.52, "spin_in_other_methods": {"MP2": 1}, "next_configuration_eV": 0.8, "starts_tried": 28}, {"distance_Å": 1.4, "screening": -0.00188, "electrons": "17 σ, 12 π, 2 δ", "spin": 3, "S²": 3.93, "highest_filled_level_eV": -4.89, "dipole_D": 2.06, "spin_in_other_methods": {"MP2": 1}, "next_configuration_eV": 0.93, "starts_tried": 30}]}, "convergence_with_the_basis": [{"distance_Å": 0.2, "r²SCAN_eV": {"double_zeta": 3181.3, "triple_zeta": 3169.8, "quadruple_zeta": 3169.2}, "triple_over_quadruple_in_%": 0.0}, {"distance_Å": 0.5, "r²SCAN_eV": {"double_zeta": 346.9, "triple_zeta": 340.9, "quadruple_zeta": 340.5}, "triple_over_quadruple_in_%": 0.1}, {"distance_Å": 0.9, "r²SCAN_eV": {"double_zeta": 28.82, "triple_zeta": 27.94, "quadruple_zeta": 27.87}, "triple_over_quadruple_in_%": 0.2}, {"distance_Å": 1.2, "r²SCAN_eV": {"double_zeta": 1.508, "triple_zeta": 1.237, "quadruple_zeta": 1.201}, "triple_over_quadruple_in_%": 3.0}], "against_VASP": {"about": "How close VASP's PAW files can come. These are other runs than those above: r²SCAN without spin and with Fermi smearing of 0.3 eV, for the pair and its atoms, so that both codes treat spin and occupations alike. The values are free energies. VASP had its PBE-made files, a cubic box of 11 Å and the stated cutoff. Its error is against PySCF with all electrons, and includes those of its frozen cores, its overlapping spheres, its cutoff and its box, and that of PySCF's basis. The box's reached 3.5% in tests with Cs, at 3 eV. VASP's error is given as a percentage only where the all-electron repulsion is over 3 eV. A null is a run that didn't converge or finish, as VASP's may not where its spheres overlap far.", "values": [{"distance_Å": 0.6, "all_electrons_eV": 176.7, "VASP_eV": {"C and Mn at 400 eV": 125.0, "C and Mn_pv at 400 eV": 204.2, "C_h_GW and Mn_sv_GW at 900 eV": 163.0}, "error_in_%": {"C and Mn at 400 eV": -29.3, "C and Mn_pv at 400 eV": 15.5, "C_h_GW and Mn_sv_GW at 900 eV": -7.8}}, {"distance_Å": 0.7, "all_electrons_eV": 92.99, "VASP_eV": {"C and Mn at 400 eV": 71.21, "C and Mn_pv at 400 eV": 111.8, "C_h_GW and Mn_sv_GW at 900 eV": 83.15}, "error_in_%": {"C and Mn at 400 eV": -23.4, "C and Mn_pv at 400 eV": 20.2, "C_h_GW and Mn_sv_GW at 900 eV": -10.6}}, {"distance_Å": 0.8, "all_electrons_eV": 47.22, "VASP_eV": {"C and Mn at 400 eV": 38.85, "C and Mn_pv at 400 eV": 59.01, "C_h_GW and Mn_sv_GW at 900 eV": 42.66}, "error_in_%": {"C and Mn at 400 eV": -17.7, "C and Mn_pv at 400 eV": 25.0, "C_h_GW and Mn_sv_GW at 900 eV": -9.7}}, {"distance_Å": 0.9, "all_electrons_eV": 22.33, "VASP_eV": {"C and Mn at 400 eV": 19.49, "C and Mn_pv at 400 eV": 29.47, "C_h_GW and Mn_sv_GW at 900 eV": 20.87}, "error_in_%": {"C and Mn at 400 eV": -12.7, "C and Mn_pv at 400 eV": 32.0, "C_h_GW and Mn_sv_GW at 900 eV": -6.6}}, {"distance_Å": 1.0, "all_electrons_eV": 8.65, "VASP_eV": {"C and Mn at 400 eV": 8.074, "C and Mn_pv at 400 eV": 13.02, "C_h_GW and Mn_sv_GW at 900 eV": 8.319}, "error_in_%": {"C and Mn at 400 eV": -6.7, "C and Mn_pv at 400 eV": 50.5, "C_h_GW and Mn_sv_GW at 900 eV": -3.8}}, {"distance_Å": 1.1, "all_electrons_eV": 0.857, "VASP_eV": {"C and Mn at 400 eV": 1.212, "C and Mn_pv at 400 eV": 3.569, "C_h_GW and Mn_sv_GW at 900 eV": 0.815}}, {"distance_Å": 1.2, "all_electrons_eV": -3.651, "VASP_eV": {"C and Mn at 400 eV": -3.058, "C and Mn_pv at 400 eV": -2.058, "C_h_GW and Mn_sv_GW at 900 eV": -3.649}}, {"distance_Å": 1.3, "all_electrons_eV": -6.162, "VASP_eV": {"C and Mn at 400 eV": -5.659, "C and Mn_pv at 400 eV": -5.317, "C_h_GW and Mn_sv_GW at 900 eV": -6.156}}, {"distance_Å": 1.4, "all_electrons_eV": -7.387, "VASP_eV": {"C and Mn at 400 eV": -7.057, "C and Mn_pv at 400 eV": -6.977, "C_h_GW and Mn_sv_GW at 900 eV": -7.38}}, {"distance_Å": 1.5, "all_electrons_eV": -7.78, "VASP_eV": {"C and Mn at 400 eV": -7.591, "C and Mn_pv at 400 eV": -7.581, "C_h_GW and Mn_sv_GW at 900 eV": -7.771}}, {"distance_Å": 1.6, "all_electrons_eV": -7.654, "VASP_eV": {"C and Mn at 400 eV": -7.554, "C and Mn_pv at 400 eV": -7.549, "C_h_GW and Mn_sv_GW at 900 eV": -7.644}}, {"distance_Å": 1.8, "all_electrons_eV": -6.641, "VASP_eV": {"C and Mn at 400 eV": -6.618, "C and Mn_pv at 400 eV": -6.602, "C_h_GW and Mn_sv_GW at 900 eV": -6.631}}]}, "notes_on_the_results": {"doubts": ["At 1, 1.1 Å MP2 is over 1.5 eV and over 10% from CCSD(T), so its second order isn't enough there."]}, "run_times": ["a free atom's levels in PySCF, in r²SCAN and then Hartree–Fock, to choose its frozen core, 2 runs (1 atoms): 2 to 7 s each on 16 vCPUs (AMD EPYC).", "all-electron runs of a free atom in PySCF: a search of its configurations in r²SCAN, and then LDA, PBE0, ωB97M-V, Hartree–Fock, MP2 and CCSD(T), 2 runs (1 atoms): 6 to 100 s each on 16 vCPUs (AMD EPYC, Intel Xeon).", "all-electron runs of the pair at each distance in PySCF: a search of its configurations in r²SCAN, and then LDA, PBE0, ωB97M-V, Hartree–Fock, MP2 and CCSD(T) (2 atoms): 3,923 s on 16 vCPUs (AMD EPYC).", "a search of the pair's configurations, in all-electron Hartree–Fock in PySCF (2 atoms): 187 s on 16 vCPUs (AMD EPYC).", "all-electron runs of a free atom in PySCF, from each high-spin filling of its s and d orbitals: r²SCAN, LDA, PBE0, ωB97M-V, Hartree–Fock, MP2 and CCSD(T) (1 atoms): 86 s on 16 vCPUs (AMD EPYC).", "all-electron r²SCAN single points without spin in PySCF, of the pair and its atoms (2 atoms): 128 s on 16 vCPUs (AMD EPYC)."]}